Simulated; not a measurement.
{"formula": "Rb2USb2Se6", "space_group": "C2/m", "property": "effective masses", "method": {"name": "r²SCAN+rVV10 without spin–orbit coupling or phonons, as the bare bands' conductivity masses, averaged over each edge's carriers at 300 K", "program": "The DFT code and BoltzTraP2 26.3.1"}, "notes": ["A carrier's mass is the harmonic mean over directions.", "The distance to the next band is the least at one k-point, among the states within 0.1 eV of the edge.", "The masses are averaged over magnetic domains.", "The moments are held in their order, which a real crystal may have lost at 300 K. Another order, even of nearly the same energy, can halve or double a heavy mass.", "Values are capped at 50 mₑ. A heavier mass is only rough, and the interpolation's noise can make it far too light.", "In reality an actinide's 5f bands are much changed by spin–orbit coupling and by correlation, which are left out, so the figures for any edge that is made of them are only a rough guide.", "The remaining notes are on the crystal's structure and ground state.", "A partly filled 5f shell has several states in r²SCAN, and a calculation can end in one that is up to 0.1 eV per atom above the lowest, with another gap and another ranking of the magnetic orders.", "The ground state's moments on uranium are the spins alone, without the orbital moments that spin–orbit coupling brings. The real moments on uranium, and their order, may be quite different, or they may vanish.", "r²SCAN puts the filled 5f levels of uranium too high and the empty ones too low, so the real gap may be much wider than r²SCAN's.", "With spin–orbit coupling a gap in r²SCAN+rVV10 is usually too narrow, so it needn't be nearer the real one than the gap without.", "r²SCAN+rVV10 can choose the wrong magnetic order, or give one to a crystal that really has none."], "caution": "Some of these results are doubtful; see the notes after them.", "values": {"electron_mass_mₑ": 30, "electron_masses_by_direction_mₑ": {"at 6° from a": 17, "along b": 34, "at 6° from the normal to the ab plane": "over 50"}, "electron_density_of_states_mass_mₑ": 15, "effective_density_of_conduction_states_at_300_K_per_cm3": 1.4e+21, "distance_to_the_next_conduction_band_of_its_spin_eV": 0.0, "hole_mass_mₑ": 7.4, "hole_masses_by_direction_mₑ": {"along b": 3.8, "at 7° from a": 7.9, "at 7° from the normal to the ab plane": "over 50"}, "hole_density_of_states_mass_mₑ": 6.5, "effective_density_of_valence_states_at_300_K_per_cm3": 4.1e+20, "distance_to_the_next_valence_band_of_its_spin_eV": 0.0}, "structure": {"cell": {"a": 7.233, "b": 12.492, "c": 8.4, "beta": 107.04}, "sites": [["Rb", "4g", 0, 0.1681, 0], ["U", "2c", 0, 0, 0.5], ["Sb", "4h", 0, 0.3302, 0.5], ["Se", "4i", 0.2626, 0, 0.3073], ["Se", "8j", 0.2338, 0.1648, 0.6958]], "relaxed_in": "r²SCAN+rVV10", "starting_structure": "a calculated one from the Alexandria database"}, "ground_state": {"method": "r²SCAN+rVV10", "program": "dft", "energy_above_hull_meV_per_atom": 14, "magnetic_order": "antiferromagnetic"}, "notes_on_the_results": {"notes": ["Electrons: 17.4 mₑ at 6° from a, 34.3 along b and 84 at 6° from the normal to the ab plane, with a harmonic mean of 30.5. Their density-of-states mass, with all bands and valleys, is 14.6 mₑ. At the edge's own wavevector, the next band of its spin lies 0.05 eV higher. Among the states within 0.1 eV of the edge, that vertical distance falls to zero.", "Holes: 3.82 mₑ along b, 7.94 at 7° from a and 51 at 7° from the normal to the ab plane, with a harmonic mean of 7.36. Their density-of-states mass, with all bands and valleys, is 6.46 mₑ. At the edge's own wavevector, the next band of its spin lies 0.07 eV lower. Among the states within 0.1 eV of the edge, that vertical distance falls to zero.", "HSE06 puts a band edge in another valley, so the masses may differ from these.", "The gap of these bands, 0.97 eV, is well under HSE06's, 1.95, so their edges may be other states than the real ones, or have other shapes.", "The magnetic cell is twice as large as the crystal's primitive cell. That folds the bands, so the next band can be the same one, brought from another wavevector.", "The remaining notes are on the crystal's structure and ground state.", "The spins lie 7.2 Å or more apart and hardly couple, so they would be paramagnetic at all but the lowest temperatures.", "The ground state's band edges weren't searched for again with spin–orbit coupling, so its gap with that may be too wide."], "on_the_method": {"known_error": "We have no test on magnets or on bands as narrow as its electrons' and holes', whose masses depend strongly on the functional, and whose real carriers often hop as small polarons."}}, "run_times": {"this_property": ["r²SCAN+rVV10 single point with band energies, 4 runs (22 atoms, 64 k-points, spin-polarised): from 2.9 min (bands at 46 k-points) to 4.4 min (bands at 320 k-points) on 16 vCPUs (Intel Xeon), summing to 15 min.", "BoltzTraP2, band interpolation and Boltzmann transport (22 atoms, 14 bands, 187 irreducible k-points): 4 s on 4 vCPUs (Intel Xeon).", "Together these used 4.0 vCPU-hours."]}}